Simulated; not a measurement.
{"formula": "KGaCr2O8", "space_group": "C2/m", "property": "elastic stiffness", "method": {"name": "r²SCAN, from the stresses under strains of about 1% with the atoms relaxed, at 0 K", "program": "dft", "known_error": "In our tests of r²SCAN on semiconductors and insulators without moments, the bulk modulus was typically 6% from the measured one (167 crystals), and the shear modulus 4%, mostly too high (57)."}, "notes": ["The constants are the independent ones, in Voigt's notation, with x along a and y in the plane of a and b.", "The first three moduli are a polycrystal's, as Hill's means of Reuss's and Voigt's bounds, and they give the sound speeds and the Debye temperature. The hydrostatic bulk modulus is a single crystal's, in the limit of zero pressure. The minimum conductivity is Cahill's estimate of what vibrations alone would carry in the same solid fully disordered, at high temperature, and isn't the crystal's.", "An elastically stable crystal can still have unstable vibrations.", "The remaining notes are on the crystal's structure and ground state.", "In a chromate or an alkali metal's vanadate, the gap in r²SCAN can be too wide, as four were by 15 to 23% in our tests."], "caution": "Some of these results are doubtful; see the notes after them.", "values": {"bulk_modulus_GPa": 34.2, "shear_modulus_GPa": 21.7, "young_modulus_GPa": 53.7, "poisson_ratio": 0.24, "elastically_stable": true, "elastic_constants_GPa": {"C11": 53.2, "C12": 28.3, "C13": 8.7, "C22": 144, "C23": 27.1, "C33": 48.7, "C44": 20.0, "C55": 13.2, "C66": 27.0, "C15": -9.3, "C25": -3.6, "C35": -3.4, "C46": 1.2}, "density_g_per_cm3": 3.19, "hydrostatic_bulk_modulus_GPa": 26.8, "bulk_modulus_bounds_GPa": [26.8, 41.6], "shear_modulus_bounds_GPa": [19.2, 24.2], "universal_anisotropy_index": 1.8, "bulk_over_shear_modulus": 1.57, "young_moduli_along_x_y_z_GPa": [42.0, 118, 43.0], "linear_compressibilities_along_x_y_z_per_TPa": [18.8, 0.25, 18.3], "longitudinal_sound_speed_km_per_s": 4.45, "transverse_sound_speed_km_per_s": 2.61, "mean_sound_speed_km_per_s": 2.89, "debye_temperature_K": 351, "minimum_lattice_thermal_conductivity_W_per_m_K": 0.89}, "structure": {"cell": {"a": 8.53, "b": 5.441, "c": 7.676, "beta": 95.2}, "sites": [["K", "2a", 0, 0, 0], ["Ga", "2c", 0, 0, 0.5], ["Cr", "4i", 0.3757, 0, 0.7038], ["O", "4i", 0.2288, 0, 0.552], ["O", "4i", 0.3165, 0, 0.8951], ["O", "8j", 0.0162, 0.2485, 0.3181]], "relaxed_in": "r²SCAN", "starting_structure": "a calculated one from the Materials Cloud three-dimensional crystals database, as copied in the data set Massive Atomic Diversity"}, "ground_state": {"method": "r²SCAN", "program": "dft", "energy_above_hull_meV_per_atom": 0, "magnetic_order": "none"}, "notes_on_the_results": {"notes": ["The crystal is so anisotropic that its polycrystal's bulk modulus, and what follows from that, is only a rough guide."]}, "run_times": {"this_property": ["r²SCAN relaxation in a fixed cell for the elastic constants, 9 runs (12 atoms, 108 k-points): from 9 s (1 step) to 43 s (6 steps) on 16 vCPUs (AMD EPYC), summing to 2.7 min."]}}